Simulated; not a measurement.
{"formula": "Tm2SiO5", "space_group": "P2_1/c", "property": "Bader charges", "method": {"name": "r²SCAN, with Bader's analysis of the density", "program": "our DFT code", "known_error": "In our tests on ten compounds of lanthanides with 4f in the core, our DFT code's charge on the lanthanide was 0.03 to 0.08 e higher than VASP's, and no other element's differed by more."}, "notes": ["Sites are numbered by element in the order of the structure's list, and are given only where an element's atoms differ by 0.05 e or more.", "A Bader charge is not an oxidation state: in a salt it's usually smaller, and in an alloy it also counts how the atoms share the space.", "Our own script averages the atoms' charges, and gives any maximum of the density on a bond between two like atoms of a non-metal or metalloid to those atoms.", "The remaining notes are on the crystal's structure and ground state.", "A real form can lie above another if it is made at high pressure or temperature. DFT can also misrank two forms, as r²SCAN puts rutile above anatase, and hcp Co above bcc.", "Tm is calculated as trivalent, with its 4f electrons held in the core, so their moment and levels are left out. Its PAW file is pslibrary's, regenerated with an added f projector that was set by agreement with VASP.", "Tm's empty 4f level may really lie below the conduction band, and narrow the gap.", "The gap in r²SCAN is usually too narrow, unless a real 4f level lies inside it."], "caution": "The crystal's structure or ground state is in some doubt; see the notes after the results.", "values": {"mean_charges_e": {"Tm": 2.24, "Si": 3.31, "O": -1.56}, "charges_of_unlike_sites_e": {"O1": -1.42, "O2": -1.6, "O3": -1.57, "O4": -1.59, "O5": -1.6}, "mean_basin_volumes_Å3": {"Tm": 12.1, "Si": 2.9, "O": 13.9}}, "structure": {"cell": {"a": 9.001, "b": 6.679, "c": 6.599, "beta": 103.45}, "sites": [["Tm", "4e", 0.031, 0.1211, 0.2315], ["Tm", "4e", 0.3623, 0.1404, 0.0296], ["Si", "4e", 0.2985, 0.5937, 0.0128], ["O", "4e", 0.1104, 0.1201, 0.931], ["O", "4e", 0.1141, 0.6416, 0.9837], ["O", "4e", 0.2888, 0.0654, 0.3176], ["O", "4e", 0.3644, 0.0597, 0.7028], ["O", "4e", 0.3975, 0.7076, 0.5106]], "relaxed_in": "r²SCAN", "starting_structure": "a measured one from the Crystallography Open Database"}, "ground_state": {"method": "r²SCAN", "program": "our DFT code", "energy_above_hull_meV_per_atom": 16, "magnetic_order_without_4f_moments": "none"}, "notes_on_the_results": {"notes": ["The remaining notes are on the crystal's structure and ground state.", "The crystal lies 16 meV per atom above another structure of this formula, one built by analogy with a form of Er₂SiO₅, in space group C2/c."]}, "run_times": {"this_property": ["Our DFT code, r²SCAN single point with Bader charges (32 atoms, 96 k-points): 24 s on 16 vCPUs (AMD EPYC)."]}}